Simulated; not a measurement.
{"material": "amorphous Si₇₆N₂₄ at 2.463 g/cm³", "family": "covalent amorphous films", "design": {"base": "Si", "second": "N", "second_percent": 24, "third": null, "third_percent": 0, "fourth": null, "fourth_percent": 0, "packing": 97}, "nominal_atomic_percent": {"N": 24.0, "Si": 76.0}, "method": "One cell of this glass, which learned potentials quenched from the melt and DFT then relaxed. One cell's values scatter about the glass's. Springs hindered gas molecules from forming while it was hot, and where there is Si they also hinder any O from bonding to C or H. The density is an input. So fast a quench leaves far more dangling bonds than a real film has, and the composition may really crystallise or unmix. VASP then calculated the cells in r²SCAN+rVV10 at one k-point, without spin. A cell counts as relaxed if no force is over 0.15 eV/Å. A learned potential proposes how the ions follow a strain or a field, and directions in which it slides are pinned. That can leave one cell's modulus a fifth too high. The moduli are Voigt's averages, an upper bound. Neighbours are counted within 0.4 Å of the sum of their covalent radii but not across four-membered rings, and their means are over the atoms other than hydrogen. The mean bond length averages each kind of bond's median, and leaves out bonds to hydrogen. The formation energy is from the elements' crystals and molecules, whose runs had their own cutoff and k-meshes, with no correction. The electrons' responses are plain r²SCAN's. The spectrum is of independent electrons on a finer mesh, with the empty bands raised by HSE06's shift. The index is at 633 nm, from ε∞ in a finite field, with that spectrum's dispersion. A defect's absorption can pull a cell's index below √ε∞.", "check_against_measurements": {"summary": "Against measurements on deposited films, at their measured densities, this method's mean error, and its root-mean-square error in a change, were: Young's modulus 15% high and 31% (9 cases, and 4 with no value); index 31% high and 76% (10 cases, and 7 with no value); dielectric constant κ 4% low and 23% (13 cases, and 1 with no value). Over amorphous materials of all sorts, they were 1% high and 2% for 50 bond lengths, and 1% high and 13% for 53 coordination numbers. The index did no better than predicting no change. No formation energy or thermal conductivity was compared.", "properties": {"Young's modulus": {"bar": "missed, with an error in a change of 31%, against a bar of 22% and 143% for predicting no change", "least_change_taken_as_resolved": "37%"}, "dielectric constant κ": {"bar": "missed, with an error in a change of 23%, against a bar of 15% and 40% for predicting no change", "least_change_taken_as_resolved": "27%"}, "mean bond length": {"bar": "missed, with an error in a change of 2.7% among films, against a bar of 2% and 22% for predicting no change", "least_change_taken_as_resolved": "4%"}, "mean coordination number": {"bar": "missed, with an error in a change of 13% (15% among films), against a bar of 10% and 69% for predicting no change", "least_change_taken_as_resolved": "17%"}}, "failed": {"refractive index": "an error in a change of 76%, against a bar of 3.5% and 18% for predicting no change"}}, "atoms_in_the_cell": {"N": 24, "Si": 76}, "density_g_per_cm3": 2.463, "youngs_modulus_gpa": 144.201, "mean_coordination": 3.7, "mean_bond_length_angstrom": 2.131, "formation_energy_ev_per_atom": -0.237, "pressure_gpa": -3.09, "bulk_modulus_gpa": 85.392, "shear_modulus_gpa": 59.169, "failures": [], "structure_from_the_learned_potential": {"cubic_cell_side_angstrom": 11.854, "positions_angstrom": {"N": [[0.217, 4.126, 2.938], [10.678, 0.971, 6.581], [2.406, 2.578, 2.274], [11.36, 10.963, 8.553], [1.583, 11.823, 2.06], [1.499, 5.037, 1.02], [0.927, 11.834, 10.942], [11.547, 1.915, 9.336], [1.67, 6.831, 3.123], [10.778, 8.002, 4.808], [0.479, 9.075, 6.483], [10.944, 6.449, 1.701], [3.051, 9.462, 2.579], [1.31, 11.647, 6.585], [0.431, 2.37, 0.388], [4.862, 3.939, 1.668], [0.567, 1.656, 4.299], [9.82, 10.21, 6.314], [4.621, 8.63, 10.569], [2.461, 7.705, 0.532], [3.037, 10.546, 11.818], [11.652, 10.872, 4.311], [0.414, 9.097, 1.987], [11.135, 11.658, 1.496]], "Si": [[10.04, 11.44, 7.477], [5.807, 7.294, 2.273], [11.698, 7.578, 10.515], [3.103, 10.924, 1.624], [3.725, 4.379, 5.622], [2.857, 4.087, 9.387], [5.015, 2.628, 4.59], [0.36, 3.852, 6.562], [1.926, 8.246, 2.114], [7.342, 11.777, 4.749], [2.232, 6.547, 4.823], [6.235, 3.316, 2.572], [0.54, 5.728, 2.333], [7.233, 8.342, 0.792], [2.675, 11.788, 10.596], [6.159, 9.476, 10.928], [3.539, 2.253, 10.846], [8.155, 4.71, 2.974], [8.599, 1.051, 3.165], [0.716, 5.266, 9.935], [4.026, 7.796, 9.083], [3.763, 0.665, 4.672], [9.303, 0.418, 10.985], [2.777, 0.711, 6.817], [9.161, 3.124, 4.348], [6.8, 8.876, 7.132], [10.867, 2.359, 7.73], [4.925, 0.457, 1.775], [8.882, 3.687, 8.267], [6.253, 0.095, 11.766], [8.289, 9.83, 5.574], [4.547, 8.989, 3.382], [7.47, 3.41, 10.178], [11.438, 0.231, 9.873], [4.898, 5.473, 0.837], [11.588, 3.256, 4.372], [3.879, 2.547, 1.335], [4.786, 5.517, 8.991], [1.12, 3.453, 1.572], [4.48, 9.275, 7.328], [5.692, 4.945, 6.826], [11.617, 5.785, 7.667], [5.401, 11.135, 3.726], [11.122, 9.589, 5.376], [6.143, 6.985, 5.905], [7.813, 9.248, 9.216], [3.037, 8.937, 11.226], [7.667, 3.46, 6.332], [9.441, 7.507, 9.66], [0.885, 10.254, 7.684], [5.76, 1.807, 10.221], [1.987, 1.279, 3.32], [6.44, 1.54, 6.193], [2.619, 5.992, 0.106], [9.426, 11.491, 1.401], [7.462, 1.757, 1.272], [1.703, 8.641, 9.354], [6.01, 0.565, 8.305], [6.347, 5.365, 10.779], [0.516, 0.629, 0.646], [0.232, 7.4, 6.0], [2.497, 3.114, 7.187], [3.9, 11.317, 8.437], [8.218, 6.623, 11.435], [9.16, 8.207, 4.051], [0.106, 0.414, 5.449], [9.539, 5.386, 1.15], [11.075, 8.124, 1.042], [4.031, 7.983, 5.396], [8.195, 11.558, 8.955], [7.385, 6.67, 3.943], [9.347, 5.958, 7.898], [0.196, 10.721, 2.61], [11.435, 3.054, 10.733], [9.162, 2.866, 11.676], [9.116, 9.188, 1.828]]}}, "structure_relaxed_by_dft": {"cubic_cell_side_angstrom": 11.854, "positions_angstrom": {"N": [[0.214, 4.125, 2.939], [10.658, 0.968, 6.603], [2.382, 2.567, 2.277], [11.359, 10.941, 8.555], [1.579, 11.814, 2.065], [1.49, 5.03, 1.006], [0.942, 11.836, 10.926], [11.577, 1.892, 9.308], [1.671, 6.823, 3.094], [10.783, 7.991, 4.801], [0.484, 9.075, 6.466], [10.927, 6.45, 1.696], [3.059, 9.456, 2.554], [1.29, 11.653, 6.602], [0.425, 2.364, 0.366], [4.84, 3.93, 1.717], [0.551, 1.659, 4.302], [9.819, 10.207, 6.311], [4.623, 8.636, 10.564], [2.472, 7.69, 0.515], [3.043, 10.55, 11.808], [11.655, 10.871, 4.31], [0.414, 9.095, 1.961], [11.133, 11.655, 1.49]], "Si": [[10.026, 11.426, 7.492], [5.813, 7.277, 2.29], [11.689, 7.572, 10.521], [3.098, 10.929, 1.618], [3.733, 4.4, 5.635], [2.841, 4.15, 9.444], [4.994, 2.608, 4.638], [0.364, 3.854, 6.562], [1.926, 8.245, 2.094], [7.335, 11.763, 4.732], [2.244, 6.558, 4.79], [6.216, 3.288, 2.621], [0.517, 5.725, 2.321], [7.225, 8.329, 0.797], [2.69, 11.794, 10.591], [6.164, 9.473, 10.936], [3.552, 2.273, 10.861], [8.137, 4.69, 2.971], [8.614, 1.049, 3.161], [0.595, 5.257, 9.894], [4.048, 7.81, 9.049], [3.727, 0.666, 4.685], [9.318, 0.449, 10.989], [2.75, 0.735, 6.828], [9.172, 3.116, 4.35], [6.825, 8.855, 7.15], [10.86, 2.369, 7.735], [4.906, 0.466, 1.759], [8.907, 3.72, 8.277], [6.278, 0.119, 11.78], [8.276, 9.828, 5.566], [4.556, 8.996, 3.377], [7.522, 3.422, 10.185], [11.441, 0.218, 9.868], [4.949, 5.448, 0.871], [11.582, 3.263, 4.379], [3.856, 2.541, 1.341], [4.81, 5.534, 8.993], [1.101, 3.444, 1.558], [4.495, 9.302, 7.329], [5.724, 4.934, 6.837], [11.597, 5.803, 7.638], [5.377, 11.171, 3.724], [11.116, 9.586, 5.365], [6.16, 6.981, 5.933], [7.84, 9.231, 9.234], [3.027, 8.938, 11.216], [7.706, 3.42, 6.362], [9.446, 7.458, 9.62], [0.877, 10.239, 7.674], [5.792, 1.855, 10.254], [1.969, 1.269, 3.329], [6.448, 1.516, 6.199], [2.666, 5.964, 0.159], [9.42, 11.489, 1.391], [7.482, 1.826, 1.284], [1.709, 8.621, 9.334], [6.027, 0.6, 8.34], [6.367, 5.364, 10.788], [0.506, 0.623, 0.634], [0.252, 7.4, 5.99], [2.491, 3.147, 7.22], [3.91, 11.349, 8.444], [8.23, 6.624, 11.439], [9.17, 8.189, 4.046], [0.081, 0.422, 5.455], [9.533, 5.325, 1.12], [11.051, 8.126, 1.033], [4.066, 7.995, 5.405], [8.194, 11.546, 8.994], [7.395, 6.649, 3.964], [9.289, 6.003, 7.751], [0.188, 10.714, 2.602], [11.411, 3.031, 10.699], [9.209, 2.91, 11.692], [9.096, 9.192, 1.836]]}}, "run_times": ["melt and quenches on learned NEPs in LAMMPS, and an anneal on PET-MAD-S 1.6, 6 runs (100 atoms): 4,348 to 5,215 s each on 4 vCPUs (AMD EPYC).", "r²SCAN+rVV10 relaxation in VASP, 6 runs (100 atoms): 328 to 1,370 s each on 16 vCPUs (AMD EPYC).", "r²SCAN response to a field in VASP, 2 runs (100 atoms): 1,369 to 2,099 s each on 16 vCPUs (AMD EPYC).", "r²SCAN+rVV10 force constants in VASP, 2 runs (100 atoms): 453 to 658 s each on 16 vCPUs (AMD EPYC, Intel Xeon).", "r²SCAN+rVV10 elastic constants in VASP, 6 runs (100 atoms): 858 to 1,195 s each on 16 vCPUs (AMD EPYC, Intel Xeon).", "HSE06 levels in VASP, 4 runs (100 atoms): 114 to 161 s each on 16 vCPUs (AMD EPYC, Intel Xeon).", "r²SCAN optical spectrum in VASP, 4 runs (100 atoms): 424 to 1,062 s each on 16 vCPUs (AMD EPYC).", "r²SCAN response to a field in VASP, with no result, 2 runs: 55 to 114 s each on 16 vCPUs (AMD EPYC)."]}